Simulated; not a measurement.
{"formula": "Fe10GaAl5", "space_group": "I422", "property": "relaxed structure and formation energy", "method": {"name": "r²SCAN", "program": "dft", "known_error": "On magnetic metals in our tests, it missed measured formation enthalpies by 0.08 eV per atom and volumes by 2% on average. Its competing phases and elements may have used any of our builds. Put on one zero, their energies agreed within 0.13 meV per atom in nine of ten, but about one magnetic run in fifty ended in another state."}, "notes": ["A learned potential took the relaxation's first steps, and DFT finished it. No distortion of lower symmetry was looked for, except any that an order of spins or orbitals brings, so the crystal may be unstable against one.", "The hull is built from a list of measured and predicted phases of these elements, in the same method. Most of those were relaxed by a learned potential and then loosely by DFT, which in a few left the potential's cell as it was.", "In our tests the cohesive energies of 22 transition metals missed by 0.4 eV per atom on average, and a compound carries its elements' errors in proportion.", "The states at the Fermi level are averaged over about 0.1 eV.", "A label such as Fe1 counts that element's sites, in the structure's order.", "The formation energy is relative to ferromagnetic bcc Fe, α-Ga and fcc Al.", "Our list of phases has no other structure of this formula, so none was compared.", "r²SCAN puts the magnetic metals Cr, Fe and Co too low in energy beside many of their compounds, so one that has been made can seem unstable, most of all where that element is among its competing phases. In our tests, the formation energies of CoSb, Co₂P, Zr₂Co, HfCo₂, FeGe, FeSi and Cr₃Si lay about 0.1 to 0.2 eV per atom above measured ones, but those of Pt's alloys with Cr or Fe (CrPt₃, FePt, FePt₃ and Fe₃Pt) lay about as far below.", "r²SCAN can give a metal moments that are too large, or that the real one lacks, and can choose the wrong order."], "caution": "Some of these results are doubtful; see the notes after them.", "structure": {"cell": {"a": 9.306, "c": 4.665}, "sites": [["Fe", "4c", 0, 0.5, 0], ["Fe", "16k", 0.0706, 0.236, 0.2481], ["Ga", "2a", 0, 0, 0], ["Al", "2b", 0, 0, 0.5], ["Al", "8j", 0.1722, 0.6722, 0.25]], "relaxed_in": "r²SCAN", "before_relaxation": {"source": "a calculated one from the Alexandria database", "space_group": "I422", "cell": {"a": 9.25, "c": 4.676}, "sites": [["Fe", "4c", 0, 0.5, 0], ["Fe", "16k", 0.0711, 0.2355, 0.2495], ["Ga", "2a", 0, 0, 0], ["Al", "2b", 0, 0, 0.5], ["Al", "8j", 0.1722, 0.6722, 0.25]]}}, "values": {"formation_energy_eV_per_atom": -0.085, "energy_above_hull_meV_per_atom": 133, "cohesive_energy_eV_per_atom": 4.3, "band_gap_eV": 0.0, "states_at_fermi_level_per_eV_per_atom": 0.45, "unenhanced_sommerfeld_coefficient_mJ_per_K2_per_mol_of_atoms": 1.05, "density_g_per_cm3": 6.27, "volume_Å3_per_atom": 12.63, "magnetic_order": "ferromagnetic", "kind_of_order_is_decided_in_this_method": false, "net_moment_μB_per_formula_unit": 23.8, "dimensions_of_bonding": 3, "is_polar": false, "nearest_neighbours_Å": {"Fe–Fe": 2.33, "Ga–Al": 2.33, "Fe–Al": 2.42}, "neighbours": {"Fe1": "10 Fe (2 at 2.33, 4 at 2.79 and 4 at 2.80 Å) and 4 Al at 2.55 Å", "Fe2": "5 Al at 2.42 to 2.67 Å, 5 Fe at 2.55 to 2.80 Å and 1 Ga at 2.57 Å", "Ga": "2 Al at 2.33 Å (180° apart) and 8 Fe at 2.57 Å", "Al1": "2 Ga at 2.33 Å (180° apart) and 8 Fe at 2.58 Å", "Al2": "10 Fe at 2.42 to 2.67 Å"}, "shortest_distances_of_other_pairs_Å": {"Al–Al": 3.1}, "lowest_mixture_of_other_formulas": [{"formula": "Fe2Al", "space_group": "P-3m1", "share_of_atoms": 0.857, "formation_energy_eV_per_atom": -0.227, "structure_is_from": "Alexandria"}, {"formula": "FeGa3", "space_group": "P4_2/mnm", "share_of_atoms": 0.071, "formation_energy_eV_per_atom": -0.103, "structure_is_from": "the Materials Project"}, {"formula": "Fe4GaAl3", "space_group": "Pmmm", "share_of_atoms": 0.071, "formation_energy_eV_per_atom": -0.222, "structure_is_from": "Alexandria"}], "energy_above_that_mixture_meV_per_atom": 133}, "notes_on_the_results": {"notes": ["The magnetic order is undecided, since the lowest states are too close to rank with confidence."]}, "run_times": {"relaxation_and_ground_state": ["The learned potential PET-OMat, first guess at the structure, which DFT may not use (16 atoms): 8 s on 4 vCPUs (AMD EPYC).", "r²SCAN single point, 13 runs: from 11 s (16 atoms, 45 k-points, spin-polarised) to 2.8 min (16 atoms, 648 k-points, spin-polarised) on 4 vCPUs, summing to 16 min.", "r²SCAN single point, 2 runs (32 atoms, 160 k-points, spin-polarised, light settings): 20 to 21 s each on 16 vCPUs (AMD EPYC).", "r²SCAN single point (32 atoms, 324 k-points, spin-polarised): 5 s on one H100 GPU.", "r²SCAN relaxation, 2 runs (16 atoms, 180 k-points, spin-polarised): 62 s (6 steps) and 2.5 min (8 steps) on 4 vCPUs (AMD EPYC 9R45).", "r²SCAN relaxation (32 atoms, 96 k-points, spin-polarised, 6 steps): 6 s on one H100 GPU.", "r²SCAN single point with band energies (16 atoms, 648 k-points, bands at 129 k-points, spin-polarised): 2.9 min on 4 vCPUs (Intel Xeon 6975P-C).", "Together these used 1.7 vCPU-hours and 11 s of an H100."]}}